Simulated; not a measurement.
{"title": "On bare rutile TiO₂(110), SiF₄ converts the oxide: one Ti atom leaves with F ligands, and the rest of the reagent stays", "sort": "conversion", "process": "A model of a step in thermal atomic layer etching. Materials and reagents are varied systematically, so this pair needn't be a known or workable etch.", "surface": "bare rutile TiO₂(110). The reacting atom is one of the top Ti atoms, chosen for its low coordination. It starts with 5 O as neighbours.", "notation": "Each energy is that of its equation's right side less the left, so it's negative where energy is released. What isn't in square brackets is a gas.", "series": [{"series": "On oxides, SiF₄ converts the oxide: a metal atom leaves with F ligands, and the rest of the reagent stays", "what_changes": "the surface", "here": "bare rutile TiO₂(110)"}, {"series": "On the (110) face of a rutile dioxide, SiF₄ converts the oxide: a metal atom leaves with F ligands, and the rest of the reagent stays", "what_changes": "the compound", "here": "TiO₂"}, {"series": "On bare rutile TiO₂(110), a reagent converts the oxide: one Ti atom leaves with F ligands, and the rest of the reagent stays", "what_changes": "the reagent", "here": "SiF₄"}], "method": {"slab": "The slab was cut from the bulk crystal, with 3 trilayers, of which the lowest is held. Its back has split water, which stands in for the crystal below. For this record DFT relaxed all but the 54 held atoms of the slab's 126 (Ti₃₆H₁₂O₇₈), in a periodic cell of 10.97 by 10.97 Å at 72° (1.15 nm²) that is 30 Å high.", "dft": "Plane-wave PAW DFT in our DFT code, with a cutoff of 570 eV (around which the plane waves fade out), the Γ point alone, Gaussian smearing of 0.02 eV and a dipole correction. Each gas is one molecule in a box, at the same cutoff. Structures were converged on r²SCAN+rVV10's own forces, to 0.03 eV/Å unless a doubt says otherwise, by our optimiser, in which a learned potential only chooses the next point. Each energy is then a single point with a search for lower electronic states, magnetic ones included. The values in HSE06-D3(BJ), rev-vdW-DF2, RPBE and ωB97M-V are such single points on r²SCAN+rVV10's structures, and not those methods' own minima or saddles. RPBE has no dispersion term, so can put a state that dispersion binds, as it does a large adsorbed molecule, far too high.", "search": "Each changed surface was searched with the potential PET-MAD-S 1.6, learned from r²SCAN without spin, with D3(BJ) added, in 432 relaxations from random starts, short hot dynamics, ligands placed anew and hops of anions. Only forms in which every ligand is whole and bonded to some metal atom or the new centre, and no other metal atom has moved by over 1.6 Å, were counted. Those counts include a deeper search, from new starts and with more moves of anions, for the surface with 1 Si in place of its Ti atom. Molecules' shapes and spins were searched with the learned potential OrbMol-v2. DFT relaxed the lowest one or few of each, and its own lowest is given. A lower form may exist."}, "known_errors": ["This sort of step hasn't been checked against measurements on surfaces.", "A search with twice the effort and another seed led DFT to a form of one of the changed surfaces over 0.1 eV lower in 11 of 46 repeated cases (by up to 1.33 eV). Those repeats were made without any deeper search. On halides, slabs with 1.5 to 2.1 times the atoms changed 12 cases' energies by 0.076 eV on average (2.1% of their mean size), and by at most 0.22. VASP, on the same structures and where it found the same total moments, changed 26 cases' energies by 0.035 eV on average (1.3% of their mean size), and by at most 0.18. A finer k-mesh changed 24 cases' energies by 0.007 eV on average (0.2% of their mean size), and by at most 0.08.", "With two or more ligands on the atom, one search alone can miss a far lower form. ", "Molecules and crystals passed our check of the changes between like cases, against measured or tabulated enthalpies, which include the vibrations that these energies lack. r²SCAN+rVV10's mean errors, with their shares of the enthalpies' mean size, were 0.17 eV (5%) for 19 sublimations of halides, 0.10 eV (9%) for 13 gaseous dimers and adducts, 0.31 eV (33%) for 9 gas reactions that each exchange two to four F for Cl (half of it from InF₃ alone) and 0.33 eV (35%) for 4 reactions that form gaseous acetylacetonates. In the first two groups its values mostly lie above the enthalpies. On r²SCAN+rVV10's structures the four shares were 4, 8, 50 and 52% in HSE06-D3(BJ); 11, 10, 39 and 46% in rev-vdW-DF2; 43, 42, 41 and 53% in RPBE; 4, 5, 35 and 24% in ωB97M-V.", "Energies are electronic ones, extrapolated to no smearing, with no zero-point, thermal or entropy terms and no spin–orbit coupling. They hold for this slab and coverage, and the slab's size wasn't varied for this case.", "These are differences between minima. No barrier was calculated, nor any decomposition of the ligands, and each gas is the one written molecule, though some would condense or form larger ones.", "A conversion counts from the free reagent and the bare surface, so it includes the binding of all that stays. The merely adsorbed reagent may lie far lower, so a negative value doesn't show that the oxide is etched."], "doubts": ["Some of these results are doubtful; see the notes after them."], "values": [{"quantity": "energy of the conversion", "definition": "[the starting surface] + SiF₄ → [the surface with 1 Si in place of its Ti atom] + TiF₄", "eV": {"r²SCAN+rVV10": 1.15, "HSE06-D3(BJ)": 1.29, "rev-vdW-DF2": 0.79, "RPBE": 0.49, "ωB97M-V": 1.12}, "agreement": "The 4 methods with dispersion agree on the sign, and span 0.50 eV, or 43% of r²SCAN+rVV10's value. RPBE, without dispersion, has the same sign as r²SCAN+rVV10."}], "states": {"about": "All of these are r²SCAN+rVV10's, unless a key names another method. An atom's number is its place in the cell, and a bonded neighbour is any atom within about 1.3 times the sum of the covalent radii. A slab's gap and edges are those of the whole thin slab at its k-points, surface states and underside included, so they aren't the material's own. Where a molecule has no bound empty level, its LUMO is a state of its box. The dipole is the whole cell's, and is positive where its positive end is on top. Numbers differ from state to state. Positions are those of the reacting atom, its ligands and their bonded neighbours, or of the atoms around a vacancy, with the vacuum along +z.", "each": [{"state": "the starting surface", "formula": "Ti₃₆H₁₂O₇₈", "bonded_neighbours_Å": {"Ti98": "O86 1.79, O110 1.94, O109 1.94, O119 1.94, O118 1.94"}, "bonds_that_tie_it_to_the_surface_Å": {"Ti98": [1.79, 1.94, 1.94, 1.94, 1.94]}, "bader_charges_e": {"Ti98": 2.33}, "gap_eV": {"r²SCAN+rVV10": 2.27, "HSE06-D3(BJ)": 3.43}, "band_edges_from_the_vacuum_eV": {"r²SCAN+rVV10": {"highest_filled": -7.53, "lowest_empty": -5.26}, "HSE06-D3(BJ)": {"highest_filled": -8.27, "lowest_empty": -4.84}}, "dipole_e_Å": -0.52, "positions_Å": "O86 2.40 1.74 12.84; Ti98 2.40 1.73 14.64; O109 0.49 1.84 14.97; O110 2.87 3.58 14.97; O118 1.93 -0.13 14.95; O119 4.31 1.62 14.95"}, {"state": "SiF₄", "formula": "SiF₄", "bonded_neighbours_Å": {"Si1": "F4 1.56, F5 1.56, F2 1.56, F3 1.56"}, "bader_charges_e": {"Si1": 3.4, "F5": -0.85}}, {"state": "the surface with 1 Si in place of its Ti atom", "formula": "Ti₃₅SiH₁₂O₇₈", "bonded_neighbours_Å": {"Si126": "O86 1.68, O117 1.77, O118 1.77, O109 1.77, O108 1.77"}, "bonds_that_tie_it_to_the_surface_Å": {"Si126": [1.68, 1.77, 1.77, 1.77, 1.77]}, "bader_charges_e": {"Si126": 3.3}, "gap_eV": {"r²SCAN+rVV10": 2.26, "HSE06-D3(BJ)": 3.42}, "band_edges_from_the_vacuum_eV": {"r²SCAN+rVV10": {"highest_filled": -7.55, "lowest_empty": -5.29}, "HSE06-D3(BJ)": {"highest_filled": -8.3, "lowest_empty": -4.89}}, "dipole_e_Å": -0.54, "positions_Å": "O86 2.39 1.75 12.88; O108 0.66 1.90 14.89; O109 2.76 3.44 14.89; O117 2.02 0.04 14.89; O118 4.13 1.58 14.89; Si126 2.39 1.74 14.56"}, {"state": "TiF₄", "formula": "TiF₄", "bonded_neighbours_Å": {"Ti1": "F4 1.75, F5 1.75, F3 1.75, F2 1.75"}, "bader_charges_e": {"Ti1": 2.42, "F2": -0.61, "F3": -0.61, "F4": -0.61, "F5": -0.61}, "homo_lumo_gap_eV": {"r²SCAN+rVV10": 6.94, "HSE06-D3(BJ)": 8.61}, "positions_Å": "Ti1 8.33 8.39 7.97; F2 8.55 6.69 8.29; F3 8.80 9.32 9.37; F4 6.65 8.70 7.60; F5 9.32 8.85 6.60"}]}, "notes_on_the_results": {"doubts": ["Binding on this face swings with the number of layers. On the bare slab, split water is bound about 0.1 eV (8%) more strongly than the mean for six and seven layers, and NH₃ within 2% of it. The slab's highest filled level lies in its lower half, about 0.3 eV inside the upper half's gap."]}, "run_times": ["r²SCAN+rVV10 relaxation in our DFT code, with the learned potential PET-MAD choosing the steps, 2 runs (126 atoms): 57 to 77 s each on 16 vCPUs (AMD EPYC, Intel Xeon).", "r²SCAN+rVV10 single point in our DFT code, with a search for lower electronic states, 2 runs (126 atoms): 87 to 202 s each on 16 vCPUs (AMD EPYC, Intel Xeon).", "search for low forms with the learned potential PET-MAD and D3(BJ), 4 runs (126 to 129 atoms): 2,259 to 6,318 s each on 16 vCPUs (AMD EPYC).", "search for low forms with the learned potential PET-MAD and D3(BJ) (126 atoms): 2,694 s on 32 vCPUs (AMD EPYC).", "rev-vdW-DF2 single point in our DFT code, with a search for lower electronic states, 2 runs (126 atoms): 41 to 84 s each on 16 vCPUs (AMD EPYC, Intel Xeon).", "RPBE single point in our DFT code, with a search for lower electronic states, 2 runs (126 atoms): 26 to 52 s each on 16 vCPUs (AMD EPYC, Intel Xeon).", "HSE06-D3(BJ) single point in our DFT code, with a search for lower electronic states (126 atoms): 19 s on one H200.", "ωB97M-V single point in our DFT code, with a search for lower electronic states (126 atoms): 35 s on one H100.", "search for a molecule's low forms with the learned potential OrbMol-v2, 2 runs (5 atoms): 13 to 18 s each on 8 vCPUs (AMD EPYC, Intel Xeon).", "r²SCAN+rVV10 relaxation of a molecule in our DFT code, with the learned potential OrbMol-v2 choosing the steps, 2 runs (5 atoms): 15 to 35 s each on 16 vCPUs (AMD EPYC).", "r²SCAN+rVV10 single point of a molecule in our DFT code, with a search for lower electronic states, 2 runs (5 atoms): 31 to 60 s each on 8 vCPUs (AMD EPYC).", "rev-vdW-DF2 single point of a molecule in our DFT code, with a search for lower electronic states, 2 runs (5 atoms): 24 to 32 s each on 8 vCPUs (AMD EPYC).", "RPBE single point of a molecule in our DFT code, with a search for lower electronic states, 2 runs (5 atoms): 10 to 19 s each on 8 vCPUs (AMD EPYC).", "HSE06-D3(BJ) single point of a molecule in our DFT code, with a search for lower electronic states (5 atoms): 26 s on 8 vCPUs (AMD EPYC).", "ωB97M-V single point of a molecule in our DFT code, with a search for lower electronic states (5 atoms): 57 s on 8 vCPUs (AMD EPYC).", "HSE06-D3(BJ) single point in our DFT code, with a search for lower electronic states (126 atoms): 580 s on 16 vCPUs (Intel Xeon).", "ωB97M-V single point in our DFT code, with a search for lower electronic states (126 atoms): 2,868 s on 16 vCPUs (Intel Xeon).", "HSE06-D3(BJ) single point of a molecule in our DFT code, with a search for lower electronic states (5 atoms): 11 s on one H200.", "ωB97M-V single point of a molecule in our DFT code, with a search for lower electronic states (5 atoms): 10 s on one H200."]}